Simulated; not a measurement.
{"material": "amorphous SiO₂/largely crystalline HfO₂ with an oxide layer of 50% Nb and 50% Tm, at 10.9×10¹⁴ cations/cm²", "family": "thinner and thicker dipole layers between amorphous silica and largely crystalline hafnia", "design": {"dopant": "Nb", "codopant": "Tm", "share": 50, "cations": 12}, "added_cations_1e14_per_cm2": {"Nb": 5.44, "Tm": 5.44}, "method": "Learned potentials made this structure. NEP89 quenched the two films, and PET-MAD relaxed them, and then, with every mass set to 25 u, melted the middle of the stack at 5000 K, held it at 3200 K for 4.5 ps, cooled it to 1400 K in 9 ps and then to 100 K, and relaxed it. r²SCAN in our DFT code at 500 eV (PAW, Γ point, dipole correction) then relaxed it for up to 12 steps, towards 0.12 eV/Å. Atoms tagged 0 stayed where the potentials put them, and those tagged 2 moved as one body. The undoped stacks' and crystalline oxides' values were calculated beforehand in our DFT code, with the same PAW files. A threshold shift is the vacuum step of a blank, which is the same stack with a layer of HfO₂, less this stack's. The learned potential is poor for open 4f shells, so it melted Lu in place of Tm, and only the DFT relaxation tells the two apart. There Tm is trivalent, with its 4f electrons held in the core, so their levels are left out of the gap. The blank's layer has as many cations as this one. What HSE06 adds to the blank is taken from a blank with eight. No cell was tested for whether bonds still join the silica to the hafnia.", "check_against_measurements": "At this dose the method failed its check. With La, Al and Y, mean shifts from the blank were 0.37 V off, where predicting no shift gives 0.29, though the three came out in the measured order. From the stack with no layer, which wasn't the check's zero, they were 0.20 V off. The measured values were interpolated or scaled from other doses, and the other elements and quantities are unchecked at this one. No measured shift was compared for Nb. No measured shift was compared for Tm.", "limits": "There is no silicon channel, gate metal or fixed charge, and the layer was put at the interface by hand. The potentials have no explicit long-range electrostatics. PET-MAD's energies favour large dipoles more than r²SCAN's do, so it probably exaggerates differences between layers. The slab's free faces can set its gap. The melt's height is fixed by an assumed volume for each oxide, which the added thickness mostly repeats.", "note": "This is one small glass. Its step scatters from glass to glass by 0.6 to 1.2 V, depending on the layer, so only the mean of many is a prediction. A state's shares are as our DFT code divides it among the atoms, and another division would give other shares.", "caution": "Some of these results are doubtful; see the notes after them.", "zero_of_the_shifts": "The blank only adds HfO₂ to HfO₂, which should shift nothing, yet its vacuum step lies 0.41 ± 0.05 V from that of the stack with no layer, for an unknown cause. So the zero of these shifts is unsure by about that much, and those from the blank were mostly more negative than the measured ones. This layer's mean shift is negative from the blank and positive from the stack with no layer, so the calculation doesn't show which way it moves a threshold.", "threshold_shift_of_all_cells_V": {"mean": -0.107, "standard_error": 0.078, "cells": 128, "mean_from_the_stack_with_no_layer": 0.303}, "r2SCAN": {"vacuum_step_hafnia_less_silica_eV": -0.784, "slab_gap_eV": 3.218, "highest_filled_state_shares": {"O": 0.94, "Si": 0.0, "Hf": 0.03, "Nb": 0.0, "Tm": 0.03}, "lowest_empty_state_shares": {"O": 0.32, "Si": 0.01, "Hf": 0.03, "Nb": 0.63, "Tm": 0.01}, "threshold_shift_V": -0.766, "largest_force_left_eV_per_angstrom": 0.051, "dopants": {"Nb": {"effective_coordination_number": 4.47, "oxygen_bond_angstrom": 1.901, "share_of_its_oxygens_on_Si": 0.05, "share_of_its_oxygens_on_Hf": 0.45}, "Tm": {"effective_coordination_number": 5.1, "oxygen_bond_angstrom": 2.175, "share_of_its_oxygens_on_Si": 0.24, "share_of_its_oxygens_on_Hf": 0.55}}, "Si_O_Si_bridges": 45, "oxygens_on_one_Si": 6, "O_O_bonds": 0}, "structure_from_the_learned_potentials": {"cell_angstrom": [10.5, 10.5, 31.0], "elements": "O Si Si O O O Si O O O O Si O Si Si O Si Si O O O Si Si O O O O O O O O O Si O O O Si Si O O O Si O O O O Si O Si O Si O O O O Si O O Si Si O O Si Si O O Si O Si O O O Hf O O Hf O O Hf O O O Hf Hf Hf O O Hf O O Hf O O Hf O O O Hf O O O O O O Hf Hf O O O O O O O O O O O Hf Hf O O O O O O Hf Hf O O Hf O O Hf Hf Hf O O O O Hf O Hf Hf Hf Nb Tm O O O O O O Nb O O Tm O O O O O Nb O Nb Nb O O Tm O Tm O O O O O Tm O Tm O Nb", "tags": "110111100111101011111011101101111001010000000011000001100111110010010000122122112221122122111222111111122111211212221221112122122211222221111221111111111111111111111111111111111111", "positions_angstrom": [[1.638, 2.749, 9.636], [1.914, 8.067, 9.304], [0.545, 3.571, 8.809], [0.868, 1.785, 12.012], [10.172, 4.237, 10.01], [8.788, 1.225, 12.843], [5.023, 2.766, 11.525], [4.433, 6.752, 5.222], [5.133, 9.379, 5.718], [7.65, 9.332, 9.834], [4.862, 5.484, 9.456], [8.842, 5.031, 10.374], [0.291, 9.795, 12.501], [8.955, 9.348, 6.859], [7.169, 0.845, 13.061], [5.259, 4.156, 5.278], [10.414, 8.365, 11.726], [7.337, 8.747, 11.328], [8.844, 8.276, 11.724], [5.213, 2.39, 9.91], [8.889, 5.232, 12.026], [8.358, 6.497, 8.112], [3.676, 9.934, 10.79], [5.365, 4.253, 11.952], [3.41, 2.515, 11.77], [4.256, 7.725, 7.659], [8.918, 6.475, 9.631], [0.341, 7.082, 12.619], [6.817, 6.023, 8.036], [6.856, 0.867, 14.649], [6.369, 7.494, 11.416], [6.106, 1.828, 12.336], [5.79, 0.961, 9.311], [9.848, 2.943, 7.835], [9.446, 10.3, 8.073], [3.512, 9.616, 12.317], [4.066, 5.213, 5.656], [2.131, 1.941, 10.952], [5.896, 3.523, 7.688], [5.955, 1.586, 5.763], [10.474, 4.151, 5.545], [6.244, 3.152, 6.142], [1.408, 8.662, 7.896], [2.59, 8.597, 5.655], [10.284, 9.016, 5.933], [8.441, 7.936, 7.432], [9.782, 6.052, 13.302], [9.651, 0.529, 10.491], [6.064, 0.06, 6.376], [7.864, 3.404, 5.956], [1.165, 8.214, 6.362], [2.559, 4.74, 5.208], [1.379, 4.453, 7.712], [7.405, 1.246, 9.247], [2.561, 0.532, 10.323], [1.242, 4.994, 6.16], [0.971, 6.608, 6.191], [2.404, 6.519, 9.129], [10.103, 0.768, 12.018], [8.554, 0.11, 9.388], [5.178, 10.401, 10.381], [7.355, 4.434, 9.952], [9.262, 3.897, 6.62], [3.867, 6.323, 8.449], [3.277, 8.686, 9.867], [5.434, 0.229, 7.876], [4.122, 8.143, 6.061], [0.69, 8.277, 10.336], [6.134, 4.733, 8.75], [9.126, 5.378, 7.262], [7.634, 10.082, 6.219], [3.843, 5.244, 7.255], [5.628, 8.931, 21.732], [5.453, 7.509, 23.975], [5.451, 10.232, 23.781], [5.434, 1.995, 21.401], [8.952, 7.508, 23.973], [7.204, 5.022, 25.736], [8.606, 4.279, 21.787], [7.228, 1.114, 22.205], [8.955, 10.232, 23.782], [0.202, 2.582, 25.786], [8.952, 3.73, 25.363], [8.93, 0.184, 21.633], [4.707, 6.687, 18.661], [3.701, 5.023, 25.736], [8.95, 2.258, 23.973], [7.467, 7.059, 15.687], [3.701, 7.831, 25.788], [7.202, 2.581, 25.792], [9.122, 7.392, 21.026], [8.499, 0.734, 17.215], [1.41, 4.248, 20.39], [8.954, 8.979, 25.365], [0.203, 7.831, 25.788], [0.203, 10.273, 25.739], [5.685, 10.457, 20.577], [1.846, 5.914, 21.331], [1.164, 6.875, 17.034], [6.757, 3.652, 21.614], [4.465, 8.634, 18.053], [3.455, 9.081, 21.295], [10.409, 8.962, 21.478], [0.201, 5.023, 25.736], [1.953, 3.729, 25.363], [7.716, 5.047, 18.376], [3.686, 6.291, 22.17], [0.578, 6.818, 19.93], [7.202, 10.272, 25.739], [3.693, 1.188, 22.21], [2.275, 7.534, 14.582], [8.954, 4.982, 23.779], [9.255, 2.641, 20.937], [1.953, 10.231, 23.782], [5.453, 4.983, 23.78], [5.453, 2.258, 23.976], [8.603, 5.474, 20.185], [5.453, 3.729, 25.363], [7.202, 6.394, 24.263], [7.308, 6.205, 22.186], [0.292, 0.939, 22.2], [10.473, 6.144, 22.193], [1.953, 2.257, 23.974], [7.735, 8.878, 21.646], [3.702, 2.582, 25.789], [3.702, 1.142, 24.264], [5.451, 5.337, 21.502], [7.203, 7.83, 25.79], [1.951, 4.982, 23.78], [1.953, 8.978, 25.364], [8.613, 7.986, 19.12], [4.289, 1.955, 19.732], [0.201, 6.393, 24.262], [5.453, 8.979, 25.365], [0.201, 1.143, 24.263], [1.952, 7.509, 23.972], [3.702, 10.273, 25.74], [4.211, 3.722, 21.554], [9.874, 4.359, 18.302], [1.669, 9.92, 21.704], [7.542, 3.102, 18.032], [7.201, 1.143, 24.265], [3.702, 6.394, 24.262], [1.094, 5.455, 18.521], [4.871, 9.683, 16.41], [3.874, 10.387, 19.419], [1.112, 0.315, 15.208], [6.094, 5.815, 14.505], [5.664, 3.268, 16.069], [0.485, 2.07, 17.481], [8.445, 6.702, 13.938], [8.572, 5.612, 16.575], [4.949, 4.93, 15.689], [8.478, 2.802, 15.385], [5.946, 8.41, 15.622], [10.017, 4.024, 16.126], [6.218, 6.102, 17.178], [3.748, 6.073, 16.783], [3.862, 10.164, 15.002], [1.903, 0.539, 20.079], [5.859, 0.555, 17.143], [7.184, 1.878, 16.275], [0.376, 9.545, 17.814], [1.316, 0.498, 16.981], [9.028, 9.444, 18.01], [2.989, 6.022, 19.414], [8.499, 8.591, 16.449], [2.543, 2.507, 20.88], [1.543, 4.423, 16.71], [9.315, 2.201, 18.878], [6.988, 9.872, 12.441], [3.089, 0.298, 17.414], [0.185, 5.277, 14.412], [5.882, 5.157, 19.466], [8.938, 0.173, 19.636], [6.635, 5.748, 12.442], [3.437, 4.768, 14.68], [2.253, 9.505, 13.887], [5.438, 7.398, 20.491], [2.06, 6.044, 15.624]]}, "structure_after_r2SCAN": {"cell_angstrom": [10.5, 10.5, 31.0], "elements": "O Si Si O O O Si O O O O Si O Si Si O Si Si O O O Si Si O O O O O O O O O Si O O O Si Si O O O Si O O O O Si O Si O Si O O O O Si O O Si Si O O Si Si O O Si O Si O O O Hf O O Hf O O Hf O O O Hf Hf Hf O O Hf O O Hf O O Hf O O O Hf O O O O O O Hf Hf O O O O O O O O O O O Hf Hf O O O O O O Hf Hf O O Hf O O Hf Hf Hf O O O O Hf O Hf Hf Hf Nb Tm O O O O O O Nb O O Tm O O O O O Nb O Nb Nb O O Tm O Tm O O O O O Tm O Tm O Nb", "tags": "110111100111101011111011101101111001010000000011000001100111110010010000122122112221122122111222111111122111211212221221112122122211222221111221111111111111111111111111111111111111", "positions_angstrom": [[1.601, 2.719, 9.658], [1.876, 8.03, 9.31], [0.545, 3.571, 8.809], [0.804, 1.735, 12.036], [10.158, 4.246, 10.003], [8.724, 1.145, 12.875], [4.978, 2.723, 11.533], [4.433, 6.752, 5.222], [5.133, 9.379, 5.718], [7.619, 9.297, 9.803], [4.859, 5.482, 9.452], [8.81, 5.009, 10.382], [0.212, 9.724, 12.47], [8.955, 9.348, 6.859], [7.093, 0.778, 13.081], [5.259, 4.156, 5.278], [10.322, 8.287, 11.72], [7.265, 8.709, 11.292], [8.755, 8.21, 11.708], [5.164, 2.354, 9.915], [8.824, 5.191, 12.038], [8.358, 6.497, 8.112], [3.624, 9.891, 10.821], [5.321, 4.21, 11.949], [3.364, 2.471, 11.788], [4.256, 7.725, 7.659], [8.891, 6.457, 9.639], [0.205, 7.046, 12.695], [6.817, 6.023, 8.036], [6.71, 0.748, 14.652], [6.294, 7.462, 11.368], [6.067, 1.789, 12.337], [5.75, 0.932, 9.328], [9.848, 2.943, 7.835], [9.446, 10.3, 8.073], [3.459, 9.532, 12.339], [4.066, 5.213, 5.656], [2.076, 1.901, 10.982], [5.896, 3.523, 7.688], [5.955, 1.586, 5.763], [10.474, 4.151, 5.545], [6.244, 3.152, 6.142], [1.408, 8.662, 7.896], [2.59, 8.597, 5.655], [10.284, 9.016, 5.933], [8.441, 7.936, 7.432], [9.644, 5.991, 13.359], [9.602, 0.5, 10.5], [6.064, 0.06, 6.376], [7.864, 3.404, 5.956], [1.165, 8.214, 6.362], [2.559, 4.74, 5.208], [1.379, 4.453, 7.712], [7.368, 1.219, 9.27], [2.497, 0.484, 10.365], [1.242, 4.994, 6.16], [0.971, 6.608, 6.191], [2.39, 6.496, 9.104], [10.041, 0.711, 12.035], [8.523, 0.086, 9.385], [5.118, 10.366, 10.38], [7.34, 4.4, 9.934], [9.262, 3.897, 6.62], [3.867, 6.323, 8.449], [3.226, 8.652, 9.884], [5.434, 0.229, 7.876], [4.122, 8.143, 6.061], [0.642, 8.163, 10.353], [6.134, 4.733, 8.75], [9.126, 5.378, 7.262], [7.634, 10.082, 6.219], [3.843, 5.244, 7.255], [5.232, 8.768, 21.849], [5.071, 7.317, 24.091], [5.069, 10.041, 23.898], [5.062, 1.828, 21.515], [8.57, 7.317, 24.09], [6.822, 4.831, 25.852], [8.254, 4.126, 21.881], [6.851, 0.931, 22.315], [8.573, 10.04, 23.898], [-0.18, 2.39, 25.902], [8.57, 3.538, 25.479], [8.547, 0.005, 21.741], [4.432, 6.537, 18.754], [3.319, 4.832, 25.852], [8.568, 2.066, 24.09], [7.276, 6.903, 15.782], [3.319, 7.64, 25.904], [6.82, 2.389, 25.908], [8.734, 7.238, 21.134], [8.19, 0.553, 17.306], [1.104, 4.164, 20.495], [8.572, 8.787, 25.481], [-0.179, 7.639, 25.904], [-0.179, 10.082, 25.855], [5.281, 10.281, 20.685], [1.49, 5.835, 21.438], [0.922, 6.768, 17.114], [6.405, 3.481, 21.71], [4.197, 8.503, 18.173], [3.049, 8.913, 21.396], [10.025, 8.796, 21.611], [-0.181, 4.832, 25.852], [1.571, 3.537, 25.479], [7.44, 4.867, 18.455], [3.334, 6.134, 22.287], [0.266, 6.716, 20.024], [6.82, 10.08, 25.855], [3.311, 1.01, 22.326], [2.146, 7.354, 14.638], [8.572, 4.791, 23.895], [8.912, 2.516, 21.001], [1.571, 10.04, 23.898], [5.071, 4.791, 23.896], [5.071, 2.066, 24.092], [8.274, 5.324, 20.271], [5.071, 3.538, 25.479], [6.82, 6.202, 24.379], [6.951, 6.024, 22.286], [-0.09, 0.786, 22.317], [10.094, 5.977, 22.293], [1.571, 2.066, 24.09], [7.35, 8.708, 21.742], [3.32, 2.39, 25.905], [3.32, 0.951, 24.38], [5.094, 5.161, 21.595], [6.821, 7.639, 25.906], [1.569, 4.791, 23.896], [1.571, 8.787, 25.48], [8.261, 7.842, 19.218], [3.889, 1.799, 19.863], [-0.181, 6.201, 24.378], [5.071, 8.788, 25.481], [-0.181, 0.951, 24.379], [1.57, 7.318, 24.088], [3.32, 10.081, 25.856], [3.859, 3.552, 21.678], [9.618, 4.191, 18.394], [1.28, 9.769, 21.814], [7.286, 2.926, 18.11], [6.819, 0.952, 24.381], [3.32, 6.202, 24.378], [0.813, 5.346, 18.63], [4.618, 9.518, 16.521], [3.468, 10.236, 19.516], [0.855, 0.045, 15.185], [5.876, 5.743, 14.552], [5.486, 3.163, 16.092], [0.155, 1.911, 17.379], [8.276, 6.595, 13.985], [8.333, 5.427, 16.644], [4.744, 4.822, 15.74], [8.267, 2.65, 15.467], [5.767, 8.278, 15.791], [9.82, 3.862, 16.204], [5.993, 5.961, 17.262], [3.537, 5.961, 16.85], [3.635, 9.977, 15.085], [1.508, 0.408, 20.198], [5.561, 0.458, 17.15], [6.943, 1.738, 16.32], [0.085, 9.451, 17.93], [1.006, 0.321, 16.952], [8.736, 9.287, 18.115], [2.698, 5.904, 19.492], [8.351, 8.404, 16.524], [2.154, 2.366, 21.039], [1.324, 4.314, 16.842], [9.067, 2.026, 18.944], [6.92, 9.829, 12.403], [2.759, 0.132, 17.464], [0.002, 5.18, 14.473], [5.583, 4.998, 19.552], [8.623, 0.014, 19.745], [6.535, 5.749, 12.495], [3.219, 4.613, 14.781], [2.116, 9.309, 13.876], [5.078, 7.23, 20.608], [1.847, 5.922, 15.741]]}, "notes_on_the_results": {"known_limit": "Where our DFT code holds a lanthanide's 4f shell in the core, it uses pslibrary's PAW files with an added f projector. That projector was set by agreement with VASP, so a repeat in VASP isn't wholly independent. "}, "run_times": ["melt and quench of 2 cells with the learned potential PET-MAD, 64 runs (180 atoms): 2,581 to 5,042 s each on 4 vCPUs (AMD EPYC, Intel Xeon).", "r²SCAN relaxation in our DFT code, 128 runs (180 atoms): 157 to 736 s each on 16 vCPUs (AMD EPYC, Intel Xeon).", "HSE06 single point in our DFT code, 4 runs (180 atoms): 952 to 1,019 s each on 16 vCPUs (AMD EPYC)."]}